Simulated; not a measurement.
{"formula": "KAm2Br6", "space_group": "P-31m", "property": "magnetic ground state among collinear orders", "method": {"name": "r²SCAN+rVV10", "program": "dft", "known_error": "On compounds of Ce, Yb and the actinides in our tests, it told rightly whether a magnet has a net moment or is an antiferromagnet in 29 of 41, and gave moments to 30 of 43 that have no magnetic order."}, "notes": ["The moments are spins alone, and a site's is that within a sphere whose radius is about 0.4 of its atom's shortest bond.", "The values with spin–orbit coupling rest on a further run, with no atom moved and the spins started along c. All the others leave it out.", "The polarisation is averaged over about 0.1 eV.", "Nearly all the compounds of Am from which the hull is built are copies of like elements' compounds, so a missing competing phase is likelier than usual.", "A partly filled 5f shell has several states in r²SCAN, and a calculation can end in one that is up to 0.1 eV per atom above the lowest, with another gap and another ranking of the magnetic orders. In our tests, r²SCAN's volumes for metals with moments on americium ran from 4 to 15% too large. In our tests against measurement, r²SCAN bound trivalent americium too weakly, by about 0.8 eV for each Am atom, and tetravalent by 0.4. So it can make americium divalent where it really isn't.", "The moments on americium are the spins alone, without the orbital moment. In trivalent americium, the usual kind, the orbital moment cancels the spin, so americium may really have no moment.", "Without a U, r²SCAN+rVV10 can turn an insulating oxide or halide with moments into a metal.", "r²SCAN+rVV10 can give a metal moments that are too large, or that the real one lacks, and can choose the wrong order."], "caution": "Some of these results are doubtful; see the notes after them.", "structure": {"cell": {"a": 7.556, "c": 6.79}, "sites": [["K", "1a", 0, 0, 0], ["Am", "2d", "1/3", "2/3", 0.5], ["Br", "6k", 0.3653, 0, 0.253]], "relaxed_in": "r²SCAN+rVV10", "starting_structure": "a guess, made by putting other elements into another crystal's structure, with its cell estimated from like compounds, by learned potentials and a fit to DFT's volumes"}, "values": {"magnetic_order": "ferromagnetic", "kind_of_order_is_decided_in_this_method": false, "net_moment_μB_per_formula_unit": 13.0, "magnetisation_T": 0.45, "site_moments_μB": {"Am": 6.24}, "spin_polarisation_at_fermi_level_percent": 100, "whole_band_gap_of_the_insulating_spin_eV": 5.41, "with_spin_orbit": {"sizes_of_spin_moments_μB": {"Am": 6.07}, "net_spin_moment_μB_per_formula_unit": 12.71}, "without_it_on_the_same_k_points": {"sizes_of_spin_moments_μB": {"Am": 6.24}, "net_spin_moment_μB_per_formula_unit": 13.0}, "list_of_orders_from_another_structure_or_filling": [{"order": "parallel spins", "energy_meV_per_magnetic_atom": 0}, {"order": "spins opposed in none of the Am–Am pairs at 4.35 Å, none at 4.38 Å and all at 6.79 Å", "energy_meV_per_magnetic_atom": 0.2}, {"order": "spins opposed in none of the Am–Am pairs at 4.35 Å, all at 4.38 Å and none at 6.79 Å", "energy_meV_per_magnetic_atom": 4.8}, {"order": "spins opposed in all of the Am–Am pairs at 4.35 Å, none at 4.38 Å and none at 6.79 Å", "energy_meV_per_magnetic_atom": 20}]}, "ground_state": {"method": "r²SCAN+rVV10", "program": "dft", "energy_above_hull_meV_per_atom": 32}, "notes_on_the_results": {"notes": ["By their coarse meshes of k-points, the list's energies can be several meV off.", "The runs in the list of orders had another structure, spin state or filling of the orbitals than the ground state, so their energies don't measure the coupling of its spins.", "The magnetic order is undecided, since the lowest states are too close to rank with confidence. One of them has opposed spins and no net moment, and the values are for another.", "This is the lowest state found from 18 collinear starts. The list's distances and energies, per Am, are from rougher runs with fewer k-points, on one structure close to the final one. With the two compared states relaxed and with the full k-points, the best other state lies 0.2 meV per Am higher. The list leaves out further states, from +39 up.", "Parallel spins gain 21 meV per Am on leaving the crystal's symmetry, under which the electrons share a degenerate level's orbitals equally. That comes from filling some of those orbitals rather than others, together with the distortion, and mostly from the filling if the atoms hardly move.", "Spin–orbit coupling, which the search of orders leaves out, splits an f shell's levels by itself, so the real crystal may gain nothing by distorting.", "A distortion to a lower symmetry strains the crystal by up to 0.9% and shifts atoms by up to 0.04 Å, which is averaged out in the structure that is given.", "It is a half-metal, with its gap in the minority spin. DFT can miss strong correlation in the 5f bands of americium, so the real states at the Fermi level may be quite different.", "Spin–orbit coupling takes the ground state's density of states at the Fermi level from 0.57 to 1.53 per eV per atom. So large a change may come from a sharp peak, and is then unreliable."]}}